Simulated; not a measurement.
{"formula": "CsKCaH4", "space_group": "I4mm", "property": "refractive index and optical absorption", "method": {"name": "r²SCAN by independent particles, moved to HSE06's gap, without excitons, local fields, phonons or spin–orbit coupling", "program": "dft", "known_error": "In our tests on 54 crystals with direct gaps over 1.2 eV, it missed the refractive index measured below the gap by 3% on average, while Abbe numbers were about a quarter too high, and absorption near the edge was often only half the measured."}, "notes": ["Coordinates of k are in the reciprocal axes of the conventional cell.", "The remaining notes are on the crystal's structure and ground state.", "The gap in r²SCAN is typically 20 to 30% too narrow, by our tests."], "structure": {"cell": {"a": 4.5, "c": 14.961}, "sites": [["Cs", "2a", 0, 0, 0], ["K", "2a", 0, 0, 0.2923], ["Ca", "2a", 0, 0, 0.6519], ["H", "2a", 0, 0, 0.4953], ["H", "2a", 0, 0, 0.803], ["H", "4b", 0, 0.5, 0.1575]], "relaxed_in": "r²SCAN", "starting_structure": "a calculated one from the Alexandria database"}, "values": {"refractive_index_at_long_wavelengths": 1.67, "electronic_permittivity": 2.8, "refractive_index_at_589_nm": 1.72, "birefringence_at_long_wavelengths": 0.002, "birefringence_at_589_nm": 0.003, "abbe_number": 20, "onset_of_direct_absorption_at_1_per_μm_eV": 4.22, "onset_above_band_gap_eV": 0.0, "onset_of_direct_absorption_at_10_per_μm_eV": 4.53, "direct_absorption_at_589_nm_per_μm": 0, "efficiency_of_an_ideal_solar_cell_0.5_μm_thick_by_direct_absorption_percent": 0.0}, "ground_state": {"method": "r²SCAN", "program": "dft", "energy_above_hull_meV_per_atom": 26, "magnetic_order": "none"}, "notes_on_the_results": {"notes": ["Every transition is moved up by 0.63 eV, which makes the least direct gap 4.22 eV, as in HSE06. That is also its band gap.", "The transition across r²SCAN's least direct gap, at the zone-boundary point k = (0.5, 0, 0.5), is allowed: its Kane energy 2|p|²/m is 1.51 eV, as a mean over polarisations (1.9 across c and 0.74 along c).", "Up to 11 eV, the mean ε₂, smoothed by 0.1 eV, has peaks of 3.1 at 5.4 eV, 3.0 at 6.1 eV and 4.8 at 8.0 eV.", "The onsets share the error of HSE06's gap. In our tests on crystals other than halides to which it gave 4 to 6 eV, HSE06 missed 14 measured band gaps by 0.4 eV on average, nearly always too narrow, and 28 edges of absorption by as much, either way."]}, "run_times": {"this_property": ["HSE06 single point with band energies (7 atoms, 32 k-points, bands at 3 k-points): 7 s on 16 vCPUs (Intel Xeon).", "r²SCAN single point with independent-particle optics (7 atoms, 100 k-points, 50-point k-mesh for the optics, 51 bands, k·p interpolation between the k-points): 20 s on 4 vCPUs (Intel Xeon).", "r²SCAN single point with independent-particle optics (7 atoms, 100 k-points, 1 k-point for the optics, 21 empty bands): 8 s on 4 vCPUs (Intel Xeon).", "Together these used 3.7 vCPU-minutes."]}}